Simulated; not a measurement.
{"property": "how strain changes a point defect's energies", "host": "bcc W", "formula": "W", "defect": "Ge on a site of W", "symbol": "Ge_W", "method": "Plane-wave PAW DFT, in a supercell of 128 sites with 6×6×6 k-points, Methfessel–Paxton smearing of 0.2 eV and the defect's own symmetry, at 0 K and without vibrations, dispersion or spin–orbit coupling. It started on that site and was rattled and relaxed, and no other site was searched. PBEsol relaxed the atoms to 0.005 eV/Å without strain, and to 0.01 at each strain of the series. r²SCAN and RPBE each moved the atoms again, without strain. Each method has its own lattice and elastic constants, and its cutoff's middle is 390 eV in PBEsol, 450 eV in r²SCAN and 390 eV in RPBE. Each relaxed cell was searched for lower electronic states of that symmetry. A strained one starts from the unstrained structure and magnetic order, so another form may come lower under strain. Dipoles come from the stress less the perfect supercell's, averaged over the defect's own symmetry.", "known_error": "On about 4×4×4 k-points the main method (PBEsol, or RPBE in Fe, Co and Ni) missed 63 measured volumes of solutes and vacancies in elemental metals by just over 25% of their mean size on average, with every clear sign right, which narrowly fails a mark that was set beforehand. It was worst in iron and for both vacancies that were checked, whose contractions came out about twice the measured ones. No compound was checked. The series' departures from straight lines depend on the k-mesh, and are unsure.", "definitions": "Strain and stress are positive in tension. The conventional cell's a lies along x and its b in the plane of x and y, and tensors are listed as xx, yy, zz, yz, xz and xy. The elastic dipole is minus the formation energy's slope in the strain, with the atoms' chemical potentials fixed. The relaxation volume is that energy's slope in the pressure, where 1 Å³ is 6.24 meV/GPa. It's the crystal's change of volume at a fixed number of sites. An atom's listed neighbours are only its nearest, and may leave out bonds that are over about a tenth longer. Under biaxial strain the crystal is a film on the named plane with a free face, and under uniaxial stress a bar along the named direction with free sides, both by linear elasticity.", "notes": [], "host_crystal": {"space_group": "Im-3m", "a_b_c_Å": {"PBEsol": [3.154, 3.154, 3.154], "r²SCAN": [3.169, 3.169, 3.169], "RPBE": [3.197, 3.197, 3.197]}, "volume_per_atom_Å3": {"PBEsol": 15.69, "r²SCAN": 15.91, "RPBE": 16.34}, "bulk_modulus_GPa": {"PBEsol": 322, "r²SCAN": 319, "RPBE": 293}, "elastic_constants_in_PBEsol_GPa": {"C11": 549, "C12": 209, "C44": 149}}, "structure_in_PBEsol": {"point_group_within_0.04_Å": "m-3m", "in_words": "One Ge has 8 W at 2.75 Å, and lies on a site of W, which in the perfect crystal has 8 neighbours at a mean 2.73 Å.", "nearest_atoms_Å": ["Ge 0.00 0.00 0.00", "W 1.59 1.59 -1.59", "W -1.59 -1.59 1.59", "W -1.59 -1.59 -1.59", "W -1.59 1.59 -1.59", "W 1.59 1.59 1.59", "W 1.59 -1.59 -1.59", "W 1.59 -1.59 1.59", "W -1.59 1.59 1.59"]}, "Bader_charges_and_volumes_in_PBEsol": "Ge -0.30 e and 14.7 Å³", "elastic_dipole_eV": {"PBEsol": [-2.8, -2.8, -2.8, 0.0, 0.0, 0.0], "r²SCAN": [-2.7, -2.7, -2.7, 0.0, 0.0, 0.0], "RPBE": [-2.0, -2.0, -2.0, 0.0, 0.0, 0.0]}, "relaxation_volume_Å3": {"PBEsol": -1.4, "r²SCAN": -1.4, "RPBE": -1.1}, "slopes_of_the_formation_energy": {"meV_per_%_of_biaxial_strain": {"(1 1 0)": {"PBEsol": 33, "r²SCAN": 33, "RPBE": 24}}, "meV_per_%_of_strain_under_uniaxial_stress": {"[1 0 0]": {"PBEsol": 12, "r²SCAN": 13, "RPBE": 9}}}, "agreement_of_the_methods": "Each of the defect's volumes and slopes has 3 methods. Of the 3 that aren't close to zero, they agree on every sign, and their range is a median 27% of the largest size.", "series_in_PBEsol": {"hydrostatic_pressure": {"volume_change_%": [-1.5, 0.0, 1.5], "pressure_GPa": [5.0, 0.0, -4.67], "defect": {"change_in_formation_energy_meV": [-46, 0, 37], "mean_distance_from_Ge_to_its_8_nearest_W_Å": [2.736, 2.753, 2.768]}}, "biaxial_strain_on_(1 1 0)": {"strain_%": [-2.0, -1.0, 0.0, 1.0, 2.0], "stress_GPa": [-12.59, -5.97, 0.0, 5.35, 10.14], "volume_change_per_unit_strain": 1.17, "defect": {"change_in_formation_energy_meV": [-114, -46, 0, 19, 18], "mean_distance_from_Ge_to_its_8_nearest_W_Å": [2.727, 2.74, 2.753, 2.765, 2.778]}}, "uniaxial_stress_along_[1 0 0]": {"strain_%": [-1.0, 0.0, 1.0], "stress_GPa": [-4.45, 0.0, 4.21], "volume_change_per_unit_strain": 0.45, "defect": {"change_in_formation_energy_meV": [-23, 0, 2], "mean_distance_from_Ge_to_its_8_nearest_W_Å": [2.748, 2.753, 2.757]}}}, "run_times": ["PBEsol relaxation, in the DFT code (128 atoms): 49 s on 32 vCPUs (AMD EPYC).", "PBEsol relaxation and search for lower states of the perfect supercell, in the DFT code (128 atoms): 66 s on 32 vCPUs (AMD EPYC).", "PBEsol relaxation and search for lower states, in the DFT code (128 atoms): 217 s on 32 vCPUs (AMD EPYC).", "PBEsol relaxations and searches for lower states under strain of the perfect supercell, in the DFT code, 3 runs (128 atoms): 230 to 774 s each on 32 vCPUs (AMD EPYC).", "PBEsol relaxations and searches for lower states under strain, in the DFT code, 3 runs (128 atoms): 633 to 6,128 s each on 32 vCPUs (AMD EPYC, Intel Xeon).", "r²SCAN relaxation and search for lower states of the perfect supercell, in the DFT code (128 atoms): 96 s on 32 vCPUs (AMD EPYC).", "r²SCAN relaxation and search for lower states, in the DFT code (128 atoms): 447 s on 32 vCPUs (AMD EPYC).", "RPBE relaxation and search for lower states of the perfect supercell, in the DFT code (128 atoms): 68 s on 32 vCPUs (AMD EPYC).", "RPBE relaxation and search for lower states, in the DFT code (128 atoms): 816 s on 32 vCPUs (Intel Xeon)."]}